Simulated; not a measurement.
{"formula": "AgCuIn2S4", "space_group": "I-42m", "property": "infrared spectrum", "method": {"name": "r²SCAN, from the harmonic vibrations at Γ and the Born charges", "program": "dft", "known_error": "In our tests of r²SCAN on 200 measured infrared and Raman lines of 41 crystals, half of the frequencies were within 1.6% and nine in ten within 7%, soft ones worst, but no intensity was compared with a measurement."}, "notes": ["By symmetry, the optical modes are 2A1 + 2B1, seen in Raman spectra alone; 4B2 + 6E, seen in both Raman and infrared spectra; and A2, seen in neither.", "Only a few kinds of bond are examined in naming a mode's motion, so it may also stretch others.", "The lines are at their harmonic, transverse frequencies. Stability away from Γ wasn't calculated. Intensities are areas, averaged over directions and for a mole of the formula as it's written. A relative one has the largest as 100, and is null where symmetry forbids the line. Brackets give the direction of the field that is absorbed. Only the main shares of the kinetic energy are given.", "The remaining notes are on the crystal's structure and ground state.", "r²SCAN puts Cu's and Ag's filled d levels too high, so such a compound's gap is typically 0.6 to 1.1 eV too narrow, and can close."], "structure": {"cell": {"a": 5.681, "c": 11.296}, "sites": [["Ag", "2a", 0, 0, 0], ["Cu", "2b", 0, 0, 0.5], ["In", "4d", 0, 0.5, 0.25], ["S", "8i", 0.2316, 0.2316, 0.3803]], "relaxed_in": "r²SCAN", "starting_structure": "a calculated one from the Alexandria database"}, "values": {"infrared_active_lines": 10, "strongest_line_cm-1": 214, "its_intensity_km_per_mol": 660, "total_intensity_km_per_mol": 2085, "highest_polar_longitudinal_frequency_cm-1": 325, "lines": [{"frequency_cm-1": 48, "symmetry": "E (⊥ c)", "relative_intensity": 0, "raman_active": true, "kinetic_energy": "Ag 49%, In 34%"}, {"frequency_cm-1": 52, "symmetry": "B2 (∥ c)", "relative_intensity": 0, "raman_active": true, "kinetic_energy": "Ag 65%, Cu 23%"}, {"frequency_cm-1": 74, "symmetry": "B1", "relative_intensity": null, "raman_active": true, "kinetic_energy": "In 89%"}, {"frequency_cm-1": 84, "symmetry": "E (⊥ c)", "relative_intensity": 0, "raman_active": true, "kinetic_energy": "Cu 49%, In 30%"}, {"frequency_cm-1": 133, "symmetry": "B2 (∥ c)", "relative_intensity": 3, "raman_active": true, "kinetic_energy": "Cu 57%, In 20%"}, {"frequency_cm-1": 140, "symmetry": "E (⊥ c)", "relative_intensity": 0, "raman_active": true, "kinetic_energy": "In 60%, Cu 21%"}, {"frequency_cm-1": 214, "symmetry": "E (⊥ c)", "relative_intensity": 100, "raman_active": true, "kinetic_energy": "S 77%", "motion": "stretches Cu–S"}, {"frequency_cm-1": 254, "symmetry": "A1", "relative_intensity": null, "raman_active": true, "kinetic_energy": "S 100%"}, {"frequency_cm-1": 259, "symmetry": "B2 (∥ c)", "relative_intensity": 44, "raman_active": true, "kinetic_energy": "S 77%, In 19%"}, {"frequency_cm-1": 286, "symmetry": "E (⊥ c)", "relative_intensity": 80, "raman_active": true, "kinetic_energy": "S 83%, In 16%"}, {"frequency_cm-1": 295, "symmetry": "B2 (∥ c)", "relative_intensity": 28, "raman_active": true, "kinetic_energy": "S 81%", "motion": "stretches Cu–S"}, {"frequency_cm-1": 299, "symmetry": "A1", "relative_intensity": null, "raman_active": true, "kinetic_energy": "S 100%"}, {"frequency_cm-1": 302, "symmetry": "E (⊥ c)", "relative_intensity": 60, "raman_active": true, "kinetic_energy": "S 87%"}, {"frequency_cm-1": 303, "symmetry": "A2", "relative_intensity": null, "raman_active": false, "kinetic_energy": "S 100%"}, {"frequency_cm-1": 325, "symmetry": "B1", "relative_intensity": null, "raman_active": true, "kinetic_energy": "S 89%"}]}, "ground_state": {"method": "r²SCAN", "program": "dft", "energy_above_hull_meV_per_atom": 6, "magnetic_order": "none"}, "notes_on_the_results": {"notes": ["The Born charges, as means over directions and each element's atoms, are 1.14 for Ag, 0.97 for Cu, 2.89 for In and −1.97 for S. A line's dipole needn't follow from the mean Born charges, since their principal values run from −2.86 to −1.29 for S."]}, "run_times": {"this_property": ["r²SCAN DFPT Γ-point phonons, permittivity and Born charges with their ground state (8 atoms, 200 k-points, 10×10×10 k-mesh for the density and further k-points of its own for the field's response): 81 s on 16 vCPUs (AMD EPYC)."]}}